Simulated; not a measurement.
{"what": "The least recoil energy that knocks As off a surface, as in sputtering and in the ion step of plasma atomic layer etching", "surface": "bare GaAs(110)", "kick": "It's given to the As atom, 25° from the outward normal, towards one azimuth that was drawn at random from those with no atom straight ahead.", "series": "Other records change the material, its ending, the modifier, its coverage, the kicked atoms or the angle.", "method": "Born–Oppenheimer molecular dynamics in plane-wave PAW DFT, with r²SCAN in VASP, a cutoff of 400 eV and no dipole correction. It has a shifted 2×2 mesh, Gaussian smearing of 0.08 eV, whose free energy it follows, and the PAW files As and Ga_d.", "search": "The kicked atoms are given one common velocity, and the rest start still, at 0 K. Velocity Verlet moves them on VASP's forces, with no thermostat and a time step that keeps each move under about 0.1 Å. As bonds stretch, the electrons are solved again from spin-polarised starts, and a lower state is taken. A trial near the threshold then goes back to about where that state became the lower. The energy that it still gains is added to the outward motion of the kicked atoms and their ligands. A trial ends once the leading atom has turned back, or has come clear, with whatever it carries, by 2.5 Å more than the covalent radii's sum and at least 4 Å, or by 0.8 Å less once it's over the whole slab and pulled by under 0.2 eV/Å. One that does neither in 1.6 ps or 700 steps, or that nears the slab's next image, counts as not leaving. One that is clear counts as leaving if it has energy to spare. That is its kinetic energy along the normal, less the binding that remains and the numerical drift of the total energy, of which a hot molecule, or one with atoms that weren't kicked, is charged only its rise's share. The binding comes from the slab and the fragment calculated apart, each neutral and as it stands. Kicks are tried until one that takes it off and one that doesn't lie within 6%. That assumes that a stronger kick never does less, which can fail where the atom runs into others or can take them with it. Where that seemed likely, a weaker kick was tried too.", "limits": "This is one site and one direction, and counts only the first flight. What leaves is taken to be neutral, and the electrons stay in their lowest state that was found. Their total spin is free to change, which a real flight may be too quick for, and would then cost more. There are no vibrations, which would spread the threshold, and no spin–orbit coupling, which would lower it for a heavy open-shell atom. It isn't the ion energy at which sputtering begins, since an ion passes on only part of its energy, and that has to be turned outwards.", "check_against_measurements": "Three thresholds in r²SCAN were checked against electron-beam damage. A threshold's largest part is the energy to free an atom, which was checked by 24 elements' cohesive energies, without zero-point or spin–orbit terms. In r²SCAN those are a mean of 0.36 eV (6%) off, and the differences between elements 0.51 eV (25%), of which 94% have the right sign. The three thresholds meet the marks that were set beforehand, and those differences miss theirs, of 20%. Neither check has a surface of this sort, so it's unchecked.", "slab": "Ga₃₀As₃₀, over 135 Å². The slab was cut from the bulk crystal, with 5 atomic layers and a bare, relaxed back. The lowest 2 are held. Its lattice is r²SCAN+rVV10's, from our DFT code. Its free atoms were relaxed in r²SCAN in VASP, to a largest force of 0.02 eV/Å.", "threshold_in_r²SCAN": {"eV": 8.78, "between_eV": [8.735, 9.215], "found": "where the spare energy vanishes, by interpolation", "the_As_leaves_just_above_it_as": "As", "ratio_to_the_frozen_removal_energy": 1.53, "note": "After a kick of 8.735 eV, As comes clear, but too slowly along the normal to get away. It then still has 0.9 eV of sideways motion, and wasn't followed further, so it might bounce off, and a kick under this threshold remove it in the end."}, "the_kicked_atoms": {"about": "In r²SCAN, before the kick. Bonds are judged by distance, up to 1.25 times the covalent radii's sum, but none is counted between a compound's cations, and only one for an H on a non-metal. Bader's charges scatter by about 0.1 e between like atoms.", "kicked_mass_Da": 74.9, "depth_of_the_As_under_the_highest_atom_Å": 0.0, "bonds_to_the_rest_Å": {"As–Ga": [2.42, 2.42, 2.48]}, "Bader_charges_e": {"the_kicked_As": -0.6, "mean_of_the_atoms_that_hold_it": {"Ga": 0.66}}, "the_slab's_gap_on_these_k_points_eV": 1.73}, "frozen_removal_energy": {"about": "The energy to take the kicked atoms far away with every atom frozen, theirs and the slab's, as single points on the r²SCAN structure. The slab and the free atoms are each neutral, and each the lowest that a few starting spins led to. The other methods start from r²SCAN's electronic states, and only rVV10 has long-range dispersion. Nothing relaxes, so it's more than a desorption energy.", "eV": {"r²SCAN": 5.75, "r²SCAN+rVV10": 5.92, "PBEsol": 5.91, "RPBE": 4.94, "HSE06": 5.7}, "the_methods": "agree that it costs energy", "spread_eV": 0.98, "spread_%_of_r²SCAN's": 17.1, "moments_in_r²SCAN_μB": {"free As": 3, "the slab that is left": 1.0}}, "trials_in_r²SCAN": [{"kick_eV": 8.735, "outcome": "As comes clear, but would fall back", "after_fs": 387, "steps_calculated": 105, "highest_rise_Å": 4.8, "kinetic_energy_along_the_normal_eV": 0.02, "binding_that_remains_eV": 0.05, "spare_eV": -0.05, "gained_by_changes_of_spin_state_eV": 0.06, "drift_of_the_total_energy_%_of_the_kick": 0.2}, {"kick_eV": 9.215, "outcome": "As leaves", "after_fs": 218, "steps_calculated": 74, "highest_rise_Å": 4.8, "kinetic_energy_along_the_normal_eV": 0.59, "binding_that_remains_eV": 0.06, "spare_eV": 0.51, "gained_by_changes_of_spin_state_eV": 0.05, "drift_of_the_total_energy_%_of_the_kick": 0.3}], "the_slowest_flight_that_left": {"about": "In r²SCAN, after the kick of 9.215 eV. The rise, the kinetic energy and the pull are along the normal, for the centre of mass of the kicked atoms with any ligands that hung on them, less any that have broken away. Their moment is that within the PAW spheres, which hold only part of it.", "columns": ["fs", "rise_Å", "kinetic_energy_eV", "the_cell's_potential_energy_eV", "pull_back_eV_per_Å", "moment_μB"], "rows": [[12.41, 0.54, 6.87, 0.89, 2.21, 0.0], [24.53, 1.02, 5.57, 2.31, 2.99, 0.0], [38.1, 1.5, 4.14, 3.63, 2.73, 0.25], [56.0, 2.04, 3.06, 4.4, 1.62, 0.82], [75.51, 2.55, 2.27, 4.79, 1.46, 0.91], [96.64, 3.02, 1.62, 5.12, 1.31, 1.0], [123.11, 3.51, 1.06, 5.62, 0.94, 1.12], [159.6, 4.05, 0.73, 6.09, 0.33, 1.23], [194.37, 4.51, 0.63, 6.36, 0.14, 1.26]], "hardest_pull_eV_per_Å": 3.18, "at_a_rise_of_Å": 1.42, "as_As_comes_clear": {"angle_from_the_normal_deg": 57, "kinetic_energy_of_its_sideways_motion_eV": 1.4, "kinetic_energy_of_the_slab_eV": 0.76, "largest_move_of_an_atom_of_the_slab_Å": 1.76}}, "least_energy_of_a_particle_that_could_give_the_kick": {"about": "By the kinematics of one elastic head-on collision, from the r²SCAN threshold. They hold only for one direct hit from behind the atom, as by an electron that has crossed a thin foil, and aren't thresholds for a plasma's ions.", "an_ion_eV": {"He": 45.6, "Ne": 13.1, "Ar": 9.67, "Kr": 8.8, "Xe": 9.49}, "an_electron_keV": 242.0}, "tests_of_the_method": {"The frozen removal energy in r²SCAN on a Γ-centred 3×3 mesh": {"eV": 5.7, "difference_eV": -0.05, "difference_%": -0.9}, "The whole search in r²SCAN with half the time step": {"eV": 8.76, "difference_eV": -0.02, "difference_%": -0.2, "between_eV": [8.527, 8.996], "note": "The kicks that were tried don't resolve this difference."}}, "structure": {"about": "In Å, with atoms counted from 0.", "cell": [[11.98, 0.0, 0.0], [0.0, 11.295, 0.0], [0.0, 0.0, 22.5]], "symbols": ["Ga", "Ga", "Ga", "Ga", "Ga", "Ga", "As", "As", "As", "As", "As", "As", "Ga", "Ga", "Ga", "Ga", "Ga", "Ga", "As", "As", "As", "As", "As", "As", "Ga", "Ga", "Ga", "Ga", "Ga", "Ga", "As", "As", "As", "As", "As", "As", "Ga", "Ga", "Ga", "Ga", "Ga", "Ga", "As", "As", "As", "As", "As", "As", "Ga", "Ga", "Ga", "Ga", "Ga", "Ga", "As", "As", "As", "As", "As", "As"], "positions": [[7.987, 0.396, 2.671], [7.987, 6.044, 2.671], [0.0, 0.397, 2.671], [0.0, 6.044, 2.671], [3.993, 0.396, 2.671], [3.993, 6.044, 2.671], [9.984, 1.584, 2.0], [9.984, 7.231, 2.0], [1.997, 1.584, 2.0], [1.997, 7.231, 2.0], [5.99, 1.583, 2.001], [5.99, 7.231, 2.0], [9.984, 2.787, 4.159], [9.984, 8.434, 4.158], [1.996, 2.787, 4.159], [1.997, 8.434, 4.158], [5.99, 2.787, 4.159], [5.99, 8.434, 4.159], [0.0, 4.211, 4.239], [0.0, 9.858, 4.238], [3.993, 4.21, 4.238], [3.994, 9.858, 4.238], [7.987, 4.21, 4.238], [7.987, 9.858, 4.238], [0.0, 5.648, 6.238], [0.0, 11.295, 6.238], [3.993, 5.647, 6.238], [3.993, 11.295, 6.238], [7.987, 5.648, 6.238], [7.987, 11.295, 6.238], [1.997, 7.088, 6.247], [1.997, 1.441, 6.246], [5.99, 7.089, 6.247], [5.99, 1.441, 6.247], [9.984, 7.088, 6.247], [9.984, 1.441, 6.247], [1.997, 8.445, 8.333], [1.997, 2.798, 8.334], [5.99, 8.445, 8.333], [5.99, 2.798, 8.334], [9.984, 8.446, 8.334], [9.984, 2.798, 8.334], [3.993, 9.867, 8.253], [3.993, 4.22, 8.253], [7.987, 9.867, 8.253], [7.987, 4.219, 8.253], [0.0, 9.867, 8.253], [0.0, 4.22, 8.254], [3.994, 0.4, 9.839], [3.994, 6.048, 9.839], [7.987, 0.4, 9.839], [7.987, 6.047, 9.839], [0.0, 0.4, 9.839], [0.0, 6.048, 9.839], [5.99, 1.592, 10.503], [5.99, 7.24, 10.503], [9.983, 1.593, 10.503], [9.984, 7.24, 10.504], [1.997, 1.592, 10.503], [1.997, 7.24, 10.502]], "held_atoms": [0, 1, 2, 3, 4, 5, 6, 7, 8, 9, 10, 11, 12, 13, 14, 15, 16, 17, 18, 19, 20, 21, 22, 23], "kicked_atoms": [54], "direction_of_the_kick": [0.391, -0.16, 0.906], "moves_of_over_0.2_Å_by_the_end_of_the_trial_at_9.215_eV": {"Ga 29": [0.0, -0.11, 0.26], "Ga 36": [0.09, 0.15, 0.1], "Ga 38": [0.12, 0.16, 0.05], "Ga 39": [-0.09, -0.18, -0.05], "Ga 40": [-0.18, 0.18, 0.09], "As 42": [0.14, 0.18, 0.21], "As 44": [-0.01, 0.37, 0.5], "As 45": [-0.12, -0.15, 0.16], "Ga 48": [0.28, 0.68, -0.45], "Ga 50": [-0.09, -0.28, 1.74], "Ga 52": [0.23, 0.09, 0.12], "As 54": [3.13, -2.7, 4.8], "As 58": [0.31, 0.08, 0.02]}}, "run_times": ["r²SCAN relaxation in VASP (60 atoms): 1,021 s on 32 vCPUs (AMD EPYC).", "single point in VASP (r²SCAN), 7 runs (59 to 60 atoms): 191 to 1,462 s each on 32 vCPUs (AMD EPYC, Intel Xeon).", "single points of a free atom or molecule in VASP, in several spin states (r²SCAN) (1 atoms): 26 s on 16 vCPUs (Intel Xeon).", "a leg of a r²SCAN trajectory in VASP, 24 runs (60 atoms): 1,979 to 5,147 s each on 32 vCPUs (AMD EPYC, Intel Xeon).", "single points in VASP (r²SCAN, r²SCAN+rVV10, PBEsol, RPBE), 2 runs (59 to 60 atoms): 390 to 860 s each on 32 vCPUs (AMD EPYC, Intel Xeon).", "single points of a free atom or molecule in VASP, in several spin states (r²SCAN, r²SCAN+rVV10, PBEsol, RPBE) (1 atoms): 74 s on 16 vCPUs (AMD EPYC).", "r²SCAN single point in VASP, with Bader's charges by critic2 (60 atoms): 197 s on 32 vCPUs (AMD EPYC).", "single points in VASP (r²SCAN, HSE06), 2 runs (59 to 60 atoms): 2,376 to 5,880 s each on 32 vCPUs (AMD EPYC).", "single points of a free atom or molecule in VASP, in several spin states (r²SCAN, HSE06) (1 atoms): 44 s on 16 vCPUs (AMD EPYC)."]}